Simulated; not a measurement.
{"formula": "RbPtWO6", "space_group": "Imma", "property": "band gap", "method": {"name": "HSE06, without phonons or spin–orbit coupling", "program": "dft", "known_error": "We have no test on such magnets, and in our tests on 44 magnetic insulators of 3d metals HSE06 missed the measured gap by 0.7 eV on average."}, "notes": ["The least direct gap is taken within one spin.", "Whether the gap is direct is judged in the zone of the magnetic cell, which is twice as large as the crystal's primitive cell and folds its bands.", "HSE06 with spin–orbit coupling isn't set up here for magnets.", "Spin–orbit coupling, which is left out, may change this gap.", "The remaining notes are on the crystal's structure and ground state.", "Without a U, r²SCAN can turn an insulating oxide or halide with moments into a metal.", "r²SCAN can give a metal moments that are too large, or that the real one lacks, and can choose the wrong order."], "caution": "Some of these results are doubtful; see the notes after them.", "structure": {"cell": {"a": 7.06, "b": 7.303, "c": 10.258}, "sites": [["Rb", "4e", 0, 0.25, 0.6226], ["Pt", "4c", 0.25, 0.25, 0.25], ["W", "4a", 0, 0, 0], ["O", "4e", 0, 0.25, 0.3262], ["O", "4e", 0, 0.25, 0.9395], ["O", "16j", 0.1918, 0.0578, 0.1219]], "relaxed_in": "r²SCAN", "starting_structure": "a calculated one from the Alexandria database"}, "values": {"band_gap_eV": 0.07, "gap_type": "indirect", "least_direct_gap_eV": 0.18, "band_gap_with_spin_orbit_eV": null, "sizes_of_the_largest_moments_within_atomic_spheres_μB": {"O": 0.55, "Pt": 0.33}}, "ground_state": {"method": "r²SCAN", "program": "dft", "energy_above_hull_meV_per_atom": 82, "band_gap_eV": 0.0, "band_gap_with_spin_orbit_eV": 0.0, "magnetic_order": "ferromagnetic"}, "notes_on_the_results": {"notes": ["Both edges belong to the minority spin.", "HSE06 can hold up moments and open a false gap in a compound of a 4d or 5d metal that is really a metal, as many ruthenates and molybdates are.", "The remaining notes are on the crystal's structure and ground state.", "In its magnetic order, a distortion shifts atoms by up to 0.05 Å, which is averaged out in the structure that is given.", "Spin–orbit coupling takes the ground state's largest spin moment from 0.30 to 0.11 μB."]}, "run_times": {"this_property": ["HSE06 single point with band energies, 2 runs (36 atoms, 30 k-points, spin-polarised): 4.7 min (bands at 10 k-points) and 4.9 min (bands at 5 k-points) on 32 vCPUs (Intel Xeon).", "PBEsol+U single point (36 atoms, 4 k-points, spin-polarised): 25 s on 4 vCPUs (Intel Xeon).", "HSE06 single point (36 atoms, 30 k-points, spin-polarised): 3.2 min on 32 vCPUs (Intel Xeon).", "Together these used 6.8 vCPU-hours."]}}